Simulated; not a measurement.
{"defect": "F in place of N", "place": "in the electrode's outer plane at interface 1", "stack": "monoclinic HfO₂(010) between TiN(001) electrodes with 3.7 more O per nm²", "series": ["The electrode's outermost N site at interface 1, in a stack of monoclinic HfO₂(010) between TiN(001) electrodes with 3.7 more O per nm², by what takes it", "F in place of N, in a stack of monoclinic HfO₂(010) between TiN(001) electrodes with 3.7 more O per nm², by its depth"], "model": "The clean cell has 296 atoms and an area of 107 Å², with sides of 10.6 and 10.7 Å. It repeats the electrode and the oxide with no vacuum, so it's a shorted capacitor with two interfaces, whose outer planes of metal are 21.8 Å apart. The electrode is 5 atomic planes of rock-salt TiN(001). It's strained by +2.5% and −3.0% in the plane, to fit the oxide, which has r²SCAN's lattice. The oxide has 4 O atoms beyond its formula for each interface. From interface 1 to 2, its planes of 8 cations have 12, 16, 16, 16, 16, 16, 16 and 12 O atoms before, between and after them. The learned potential PET-MAD annealed its faces from 2200 K, with springs that kept the electrode whole and the layers from mixing. r²SCAN took the lowest of 3 such stacks, tried 14 local disturbances on it (none of the last round lowered it by over 0.06 eV), and relaxed its atoms and period. It is one model, and a real interface has many structures. ", "method": "Plane-wave PAW DFT, with waves that fade out about a cutoff of 510 eV and end at 561, a shifted 2×2×1 k-mesh and 0.2 eV of Gaussian smearing, extrapolated to none. The meta-GGA r²SCAN relaxed all the atoms. The screened hybrid HSE06, the meta-GGA LAK and the GGA PBEsol are single points on its structures. Each functional's last run had a search for lower electronic states, and a free spin unless a note says otherwise. A hybrid gives the oxide the widest gap of these, and is the least suited to the metal. The learned potential PET-MAD relaxed 11 starts at this site. r²SCAN relaxed 1 of the resulting forms. Before r²SCAN's lowest form was chosen, another learned potential relaxed 64 distortions of the best so far, which gave no new form to try. The lattice is the clean stack's. Every formation energy includes r²SCAN's step to a 4×4×1 mesh, which is +0.07 eV. The oxide's band edges are its bulk's in the same functional, lined up by the potential at its inner atoms. The cell is neutral, so any charge on the defect comes from the electrodes, whose Fermi level sets it. Every value is for this cell's 9.4 × 10¹³ defects per cm², with no correction to a lone defect. Inside the oxide that density favours smaller charges, lowers a positive defect's levels and raises a negative one's. No value has vibrations or temperature.", "known_errors": "Against 10 measured barriers for electrons, in stacks with stoichiometric interfaces, HSE06 was 1.34 eV off on average (42% of their size), mostly too low. That failed our check, as it did no better between like cases than predicting no change. Against 8 measured barriers for electrons, in stacks with oxidised interfaces, HSE06 was 0.80 eV off on average (25% of their size), mostly too low. That failed our check, as it did no better between like cases than predicting no change. A defect's shift of the barrier had the measured sign in 9 of 9 cases in HSE06, as a median over sites, though 7 of those medians were under 0.1 eV. No formation energy or size of a shift was checked. Where this model's barriers differ from a real gate's, a defect inside the oxide can take another charge there, and its energy differs by about its charge times that. In r²SCAN, doubling the cell's area (at one k-point) lowered the formation energies of charged defects inside the oxide by 0.07 to 0.21 eV in HfO₂ (four cases, averaging 3.5% of their mean size) and by 0.4 to 0.5 eV in SiO₂ (three, 23%). It moved two in amorphous Al₂O₃ by −0.1 and +0.7 eV, the second of which had rebuilt the small cell's glass, and two at an interface by up to 0.06 eV. A harder search, from other random starts, agreed within 0.02 eV in 22 of 23 sampled cases, and lowered one O vacancy in a glass by 1.4 eV (23%). Both used only PET-MAD. Further starts from another learned potential lowered 5 of 50 cases by over 0.1 eV, by a median of 0.4 eV (19%) and up to 4.8, and the method says whether this case had those. No search annealed, so a lower form can still be missed, above all in a glass.", "conventions": "A formation energy exchanges atoms with F₂ molecules and N₂ molecules. Edges and peaks count from the Fermi level, and the near atoms' places from the defect, with z rising through the oxide from interface 1 to 2. The barrier runs from the Fermi level to the oxide's conduction edge. The bands' shift fades towards a far electrode because the two are shorted. The barrier's shift follows that of the bands back to the nearer interface, and a positive one raises the electrode's effective work function.", "the_site_in_the_clean_stack_in_r²SCAN": [{"atom": "N107", "bonds_angstrom": ["Ti 2.08", "Ti 2.08", "Ti 2.11", "Ti 2.12", "Ti 2.14"], "bader_charge": -1.68}], "formation_energy_eV": {"HSE06": -1.98, "LAK": -2.05, "r²SCAN": -2.02, "PBEsol": -1.96}, "electron_barrier_of_the_clean_interface_eV": {"HSE06": 1.96, "LAK": 1.81, "r²SCAN": 1.71, "PBEsol": 1.47}, "shift_of_that_barrier_eV": {"HSE06": 0.02, "LAK": 0.0, "r²SCAN": 0.0, "PBEsol": 0.0}, "agreement_of_the_functionals": {"formation_energy": "the same sign in all, with a spread of 0.09 eV, or 4% of its mean size", "shift_of_the_barrier": "within 0.02 eV of zero in all, with a spread of 0.02 eV"}, "relaxed_structure": {"r²SCAN": {"bonds_angstrom": {"F297": {"Ti92": 2.25, "Ti118": 2.3, "Ti111": 2.33, "Ti119": 2.33, "Ti112": 2.35}}, "largest_move_of_a_host_atom_angstrom": {"within 5 Å": 0.26, "beyond": 0.03}, "near_atoms_angstrom": {"F297": [0.0, 0.0, 0.0], "Ti92": [-0.02, 0.02, -2.24], "Ti118": [2.27, -0.38, 0.1], "Ti111": [0.26, 2.31, 0.07], "Ti119": [-0.32, -2.3, 0.2], "Ti112": [-2.29, 0.48, 0.1], "O128": [-0.12, 2.1, 1.94], "O124": [-2.09, 0.0, 1.97], "N106": [2.29, 1.74, -0.03], "N108": [-2.36, -1.68, -0.02], "N88": [2.03, -0.37, -2.05], "N89": [-0.33, -2.06, -2.04], "N80": [-2.07, 0.44, -2.03], "N79": [0.28, 2.12, -2.06], "N116": [1.73, -2.44, 0.02], "N100": [-1.79, 2.53, -0.1], "O292": [-0.03, -2.29, 2.1]}}}, "electrons": {"HSE06": {"oxide_edges_nearest_the_defect_in_the_clean_stack_eV": {"valence": -3.72, "conduction": 1.96}, "bader_charges": {"F297": -0.88, "Ti92": 1.87, "Ti118": 2.06, "Ti111": 2.06, "Ti119": 2.1, "Ti112": 2.07}, "their_changes_from_the_clean_stack": {"Ti92": -0.04, "Ti118": -0.01, "Ti111": -0.02, "Ti119": -0.01, "Ti112": -0.01}, "spin_on_the_near_atoms_muB": 0.0, "shift_of_the_oxide's_bands_eV_by_distance_from_that_interface": {"4 Å": 0.01, "8 Å": 0.01, "11 Å": 0.01, "14 Å": 0.01, "17 Å": 0.0}}, "LAK": {"oxide_edges_nearest_the_defect_in_the_clean_stack_eV": {"valence": -2.99, "conduction": 1.81}, "bader_charges": {"F297": -0.87, "Ti92": 1.89, "Ti118": 2.07, "Ti111": 2.07, "Ti119": 2.09, "Ti112": 2.07}, "their_changes_from_the_clean_stack": {"Ti92": -0.04, "Ti118": -0.02, "Ti111": -0.03, "Ti119": -0.01, "Ti112": -0.02}, "spin_on_the_near_atoms_muB": 0.0, "shift_of_the_oxide's_bands_eV_by_distance_from_that_interface": {"4 Å": -0.01, "8 Å": 0.0, "11 Å": 0.0, "14 Å": 0.0, "17 Å": 0.0}}, "r²SCAN": {"oxide_edges_nearest_the_defect_in_the_clean_stack_eV": {"valence": -2.87, "conduction": 1.71}, "bader_charges": {"F297": -0.87, "Ti92": 1.82, "Ti118": 2.0, "Ti111": 2.0, "Ti119": 2.03, "Ti112": 2.01}, "their_changes_from_the_clean_stack": {"Ti92": -0.03, "Ti118": -0.01, "Ti111": -0.02, "Ti119": -0.01, "Ti112": -0.01}, "spin_on_the_near_atoms_muB": 0.0, "shift_of_the_oxide's_bands_eV_by_distance_from_that_interface": {"4 Å": 0.0, "8 Å": 0.0, "11 Å": 0.0, "14 Å": 0.0, "17 Å": 0.0}}, "PBEsol": {"oxide_edges_nearest_the_defect_in_the_clean_stack_eV": {"valence": -2.5, "conduction": 1.47}, "bader_charges": {"F297": -0.84, "Ti92": 1.73, "Ti118": 1.9, "Ti111": 1.9, "Ti119": 1.93, "Ti112": 1.91}, "their_changes_from_the_clean_stack": {"Ti92": -0.02, "Ti118": -0.01, "Ti111": -0.02, "Ti119": 0.0, "Ti112": -0.01}, "spin_on_the_near_atoms_muB": 0.0, "shift_of_the_oxide's_bands_eV_by_distance_from_that_interface": {"4 Å": -0.01, "8 Å": 0.0, "11 Å": 0.0, "14 Å": 0.0, "17 Å": 0.0}}}, "run_times": ["search of the defect's forms with the learned potential PET-MAD (296 atoms): 124 s on 16 vCPUs (Intel Xeon).", "relaxation with r²SCAN, 2 runs (296 atoms): 136 to 741 s each on 16 vCPUs (AMD EPYC, AMD EPYC 9755).", "single point with r²SCAN, 4 runs (296 atoms): 256 to 1,129 s each on 32 vCPUs (AMD EPYC, AMD EPYC 9755).", "relaxations with a learned potential, and not DFT (296 atoms): 10 s on one shared H100.", "single point with HSE06, 2 runs (296 atoms): 221 to 277 s each on one H100.", "single point with LAK, 2 runs (296 atoms): 731 to 1,733 s each on 32 vCPUs (AMD EPYC).", "single point with PBEsol, 2 runs (296 atoms): 474 to 1,553 s each on 32 vCPUs (AMD EPYC, AMD EPYC 9755)."]}